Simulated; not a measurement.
{"formula": "Cs2HgBr4", "space_group": "P2_1/c", "property": "lattice thermal conductivity", "of": {"temperature_K": 600}, "method": {"name": "the phonons' Boltzmann equation by relaxation times, with three-phonon and isotope scattering, and wave-like tunnelling between branches, on forces from r²SCAN+rVV10", "program": "The DFT code and phono3py 4.13, with our own scripts for the force constants", "known_error": "In our tests near 300 K, some in PBEsol, crystals that were too anharmonic for this method or had imaginary modes came out at 0.3 to 4 times the measured value."}, "notes": ["An element's sites are numbered in the order in which the structure lists them.", "Wavevectors q are in the reciprocal axes of the conventional cell.", "The values leave out spin–orbit coupling.", "The remaining notes are on the crystal's structure and ground state.", "The gap of a halide in r²SCAN+rVV10 is typically 25 to 35% too narrow, by our tests."], "caution": "Some of these results are doubtful; see the notes after them.", "values": {"conductivity_W_per_m_K": null}, "structure": {"cell": {"a": 7.7, "b": 10.196, "c": 15.777, "beta": 117.7}, "sites": [["Cs", "4e", 0.055, 0.0087, 0.3284], ["Cs", "4e", 0.3788, 0.1081, 0.1105], ["Hg", "4e", 0.3313, 0.7153, 0.0723], ["Br", "4e", 0.1145, 0.6632, 0.4094], ["Br", "4e", 0.2236, 0.6927, 0.6979], ["Br", "4e", 0.3162, 0.1832, 0.8691], ["Br", "4e", 0.3269, 0.0386, 0.5851]], "relaxed_in": "r²SCAN+rVV10", "starting_structure": "a measured one from the Crystallography Open Database"}, "ground_state": {"method": "r²SCAN+rVV10", "program": "dft", "energy_above_hull_meV_per_atom": 3, "magnetic_order": "none"}, "notes_on_the_results": {"notes": ["The conductivity isn't settled, since the fitted force constants give imaginary phonons, among them one of 8i cm⁻¹ at q = (1/2, 1/2, 0) (in the Brillouin zone of P2_1/c), with 47% of its kinetic energy on Br (15% on Br3 and 11% on Br1) and 45% on Cs (33% on Cs2 and 12% on Cs1), which may be the fit's error or a real instability.", "With the imaginary modes simply left out, phono3py gives 0.16 W/(m K) at 600 K, as a mean over directions, with principal values from 0.15 to 0.16. That is by relaxation times and tunnelling, and without four-phonon scattering. It may be far off, and counts as no value. In our test in DFT, five real crystals with modes of up to 110i cm⁻¹ came out at 0.3 to 1.9 times their measured conductivities.", "Its harmonic spectrum, by frozen waves, leaves it unsettled whether any mode is imaginary. The lowest came out at 7i cm⁻¹ at q = (1/2, 1/2, 0)."]}, "run_times": {"this_property": ["Drawing of randomly displaced supercells: 2 s on 4 vCPUs (AMD EPYC).", "r²SCAN+rVV10 single point, 74 runs: from 8 s (84 atoms, 1 k-point) to 44 s (140 atoms, 1 k-point) on 16 vCPUs, summing to 27 min.", "r²SCAN DFPT permittivity and Born charges with their ground state (28 atoms, 18 k-points, further k-points of its own for the field's response): 57 s on 16 vCPUs (AMD EPYC).", "phono3py, harmonic phonons, after a fit of force constants to given forces (28 atoms, 189 q-points): 4.4 min on 16 vCPUs (AMD EPYC).", "phono3py, phonon Boltzmann transport by relaxation times with three-phonon scattering, after a fit of force constants to given forces (28 atoms, 189 q-points): 6.3 min on 16 vCPUs (AMD EPYC).", "Together these used 10 vCPU-hours."]}}